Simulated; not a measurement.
{"title": "Dissociative adsorption, on bare Ru(0001): aniline dissociates at a bond to H", "sort": "dissociative adsorption", "process": "Steps of this sort occur in an inhibitor's adsorption for area-selective deposition. These molecules and this surface are one of many combinations that were calculated for comparison, and need not be a working process.", "equation": "aniline → NHPh* + H*", "notation": "A star marks what is bound to the surface.", "surface": "bare Ru(0001)", "molecules": ["aniline"], "series": [{"series": "on several surfaces: aniline dissociates at a bond to H", "what_changes": "the surface", "here": "bare Ru(0001)"}, {"series": "on bare Ru(0001): HY dissociates at a bond to H", "what_changes": "the molecule HY", "here": "aniline"}], "method": {"slab": "The slab was cut from the bulk crystal, with 4 atomic layers. The lowest 2 are held at the bulk's places. The cell has r²SCAN+rVV10's own lattice constants. For this record DFT relaxed all but the 32 held atoms of the slab's 64 (Ru₆₄), in a periodic cell of 10.79 by 10.79 Å at 120° (1.01 nm²) that is 22.5 Å high.", "dft": "Plane-wave PAW DFT in our DFT code, with a cutoff of 510 eV (around which the plane waves fade out), a 3×3 mesh of k-points shifted from Γ by 0.5 and 0.5 of a step, Gaussian smearing of 0.2 eV and a dipole correction. Each gas is one molecule in a box, at the same cutoff. Structures were converged on r²SCAN+rVV10's own forces, to 0.03 eV/Å unless a doubt says otherwise, by our optimiser, in which a learned potential only chooses the next point. Each energy is then a single point with a search for lower electronic states, magnetic ones included. The values in rev-vdW-DF2 and RPBE are such single points on r²SCAN+rVV10's structures, and not those methods' own minima or saddles. RPBE has no dispersion term, so can put a state that dispersion binds, as it does a large adsorbed molecule, far too high.", "search": "Paths were searched with the potential PET-MAD (PET-MAD-S 1.6, learned from r²SCAN without spin), with D3(BJ) added. From 3 choices of reacting atoms it relaxed 224 poses with the bonds half made, tried to climb from 32 of them to saddles, and drove the bonds from 20 other starts, and found 52 paths, repeats included. The choices were of these sorts: over one Ru atom; with the molecule's H brought to a Ru atom bonded to nine Ru, and its N to a Ru atom bonded to nine Ru. A second learned potential made 185 further searches for saddles and relaxed 200 poses of the adsorbed gas. 7 of the lowest paths were then tried in DFT. The record gives one that runs downhill from the gas if there is one, and otherwise the lowest, preferring those without side reactions. Each saddle has a negative curvature in DFT, and was followed down on both sides. A lower path, or another reaction altogether, may exist. Any barrier between the gas and the path's start wasn't searched for in DFT.", "zero_point_terms": "They are harmonic, from the vibrations of 16 atoms at and around the reacting bonds, with all the others held. Each is for r²SCAN+rVV10's own states, and needn't suit a method whose value is between others.", "warnings": "The optimiser's points go through the program's interface for dynamics, which can warn of a trajectory's energy whenever the search jumps to an unrelated structure. A real change of electronic state at a given structure shows against its single point, and is then listed as a doubt."}, "known_errors": ["This sort of step missed our check against measurements. Against 10 barriers from the gas to the dissociation of H₂, CH₄ and NH₃ on elemental metals, derived from experiments, r²SCAN+rVV10 was off by 0.34 eV on average (55% of their mean size), and too low in 9. Of 24 differences over 0.3 eV between those cases, r²SCAN+rVV10 had the right sign in 24, and was off by 0.26 eV (35%) on average. Most of the references are for a rigid face, where ours relaxes. That of H₂ on Ru is on the way in from the gas, where ours is a later saddle. No precursor was checked.", "In 97 random steps of this kind, searched with one potential, a second search with twice the tries found a path more than 0.1 eV lower, or one with no barrier, in 16, where barriers averaged 0.9 eV. Three slower ones hadn't ended, and neither search can find a mechanism that wasn't among its routes.", "On our structures, mostly of non-metals, VASP's single points repeated 133 of r²SCAN+rVV10's barriers to 0.008 eV on average (1% of their mean size), and 159 reaction energies to 0.012 eV (1%). A finer k-mesh moved such values by under 0.01 eV on average (under 1%), and by 0.17 eV at most.", "Energies are electronic ones, extrapolated to no smearing, with no zero-point, thermal or entropy terms and no spin–orbit coupling. They hold for this slab and coverage, and the slab's size wasn't varied for this case."], "reacting_bonds": {"site_and_mechanism": "with the molecule's H brought to a Ru atom bonded to nine Ru, and its N to a Ru atom bonded to nine Ru (as the search began, since a pair that it drew together doesn't meet on the path)", "bonds_to_break": ["H72–N65"], "pairs_that_the_search_drew_together": ["H72–Ru55", "N65–Ru51"]}, "outcome": "One saddle was found on the path.", "values": [{"quantity": "barrier", "definition": "The energy of the saddle less that of the path's start.", "eV": {"r²SCAN+rVV10": 0.95, "rev-vdW-DF2": 0.91, "RPBE": 0.9}, "agreement": "The slab's 2 methods with dispersion span 0.04 eV, or 4% of r²SCAN+rVV10's value.", "zero_point_term_to_add_eV": {"r²SCAN+rVV10": -0.23}}, {"quantity": "saddle's energy from the gas", "definition": "The energy of the saddle less that of the reactants apart. It's negative where the saddle lies below the gas's level.", "eV": {"r²SCAN+rVV10": -2.53, "rev-vdW-DF2": -2.12, "RPBE": 0.02}, "agreement": "The slab's 2 methods with dispersion agree on the sign, and span 0.41 eV, or 16% of r²SCAN+rVV10's value.", "zero_point_term_to_add_eV": {"r²SCAN+rVV10": -0.25}}, {"quantity": "reverse barrier", "definition": "The energy of the saddle less that of the path's end.", "eV": {"r²SCAN+rVV10": 0.68, "rev-vdW-DF2": 0.61, "RPBE": 0.6}, "agreement": "The slab's 2 methods with dispersion span 0.07 eV, or 10% of r²SCAN+rVV10's value.", "zero_point_term_to_add_eV": {"r²SCAN+rVV10": -0.07}}, {"quantity": "adsorption energy", "definition": "The energy of the path's start less that of the reactants apart. It's negative where the gas binds, before it reacts. Only places near the reacting sites were searched.", "eV": {"r²SCAN+rVV10": -3.48, "rev-vdW-DF2": -3.03, "RPBE": -0.88}, "agreement": "The slab's 2 methods with dispersion agree on the sign, and span 0.45 eV, or 13% of r²SCAN+rVV10's value. RPBE, without dispersion, has the same sign as r²SCAN+rVV10.", "zero_point_term_to_add_eV": {"r²SCAN+rVV10": -0.02}}, {"quantity": "reaction energy", "definition": "The energy of the path's end less that of the reactants apart. It's negative where the step releases energy. The product is the minimum in which this path ends, and may not be the lowest.", "eV": {"r²SCAN+rVV10": -3.2, "rev-vdW-DF2": -2.72, "RPBE": -0.58}, "agreement": "The slab's 2 methods with dispersion agree on the sign, and span 0.48 eV, or 15% of r²SCAN+rVV10's value. RPBE, without dispersion, has the same sign as r²SCAN+rVV10.", "zero_point_term_to_add_eV": {"r²SCAN+rVV10": -0.18}}, {"quantity": "reaction energy to the lowest product found", "definition": "The same equation's energy, to the lowest product of a separate search over sites and conformers, which a learned potential proposed and DFT relaxed. No path to that product was calculated. This case's series take this value. Its route or site, before it relaxed: with the molecule's H brought to a Ru atom bonded to nine Ru, and its N to a Ru atom bonded to nine Ru. In it N65 is bonded to H73, C66 and Ru57; H72 is bonded to Ru56, Ru52 and Ru51.", "eV": {"r²SCAN+rVV10": -3.53, "rev-vdW-DF2": -3.02, "RPBE": -0.89}, "agreement": "The slab's 2 methods with dispersion agree on the sign, and span 0.51 eV, or 14% of r²SCAN+rVV10's value. RPBE, without dispersion, has the same sign as r²SCAN+rVV10."}], "rate_constants": {"about": "log₁₀ of rates in s⁻¹ over one saddle at one site, by harmonic transition-state theory. Each takes its method's energies, and r²SCAN+rVV10's quantum vibrations of the atoms that the zero-point terms cover, with those under 50 cm⁻¹ raised to that. The spread is that of the methods with dispersion. It isn't the whole error, since tunnelling, other paths, anharmonic motion and the other atoms' entropy are left out. None is given where a barrier is too low for the theory, or from a molecule that the method binds by under 3kT. They haven't been checked against measurements, and aren't rates of growth or etching.", "tables": [{"of": "From the path's start over the saddle. The molecule can desorb instead, so this doesn't rank gases by how readily they react.", "rates": [{"celsius": 100, "log10_per_second": {"r²SCAN+rVV10": 3.0, "rev-vdW-DF2": 3.5, "RPBE": 3.7}, "spread_in_decades": 0.5}, {"celsius": 200, "log10_per_second": {"r²SCAN+rVV10": 5.1, "rev-vdW-DF2": 5.5, "RPBE": 5.7}, "spread_in_decades": 0.4}, {"celsius": 300, "log10_per_second": {"r²SCAN+rVV10": 6.5, "rev-vdW-DF2": 6.9, "RPBE": 7.0}, "spread_in_decades": 0.4}, {"celsius": 400, "log10_per_second": {"r²SCAN+rVV10": 7.6, "rev-vdW-DF2": 7.8, "RPBE": 8.0}, "spread_in_decades": 0.2}]}, {"of": "Backwards from the path's end over the saddle.", "rates": [{"celsius": 100, "log10_per_second": {"r²SCAN+rVV10": 4.5, "rev-vdW-DF2": 5.5, "RPBE": 5.6}, "spread_in_decades": 1.0}, {"celsius": 200, "log10_per_second": {"r²SCAN+rVV10": 6.4, "rev-vdW-DF2": 7.1, "RPBE": 7.2}, "spread_in_decades": 0.7}, {"celsius": 300, "log10_per_second": {"r²SCAN+rVV10": 7.6, "rev-vdW-DF2": 8.2, "RPBE": 8.2}, "spread_in_decades": 0.6}, {"celsius": 400, "log10_per_second": {"r²SCAN+rVV10": 8.4, "rev-vdW-DF2": 9.0, "RPBE": 9.0}, "spread_in_decades": 0.6}]}]}, "states": {"about": "All of these are r²SCAN+rVV10's, unless a key names another method. An atom's number is its place in the cell, and a bonded neighbour is any atom within about 1.3 times the sum of the covalent radii, which at a saddle can be a mere contact. Energies count from the surface before the step, with any arriving gas far away. An imaginary wavenumber is from DFT's curvature along a direction that the optimiser's model gave, so its size is a lower limit. Where a molecule has no bound empty level, its LUMO is a state of its box. A d band's centre is taken from 10 eV below the Fermi level to 5 eV above. The dipole is the whole cell's, and is positive where its positive end is on top.", "in_order": [{"state": "the surface before the step", "is": "a minimum", "bonded_neighbours_Å": {"Ru51": "9 Ru at 2.57 to 2.70", "Ru55": "9 Ru at 2.57 to 2.70"}, "bader_charges_e": {"Ru51": -0.06, "Ru55": -0.06}, "work_function_eV": 5.15, "d_band_centres_from_the_fermi_level_eV": {"Ru51": -1.65, "Ru55": -1.65}, "dipole_e_Å": 0.02}, {"state": "the arriving gas", "is": "a molecule of C₆H₇N", "lengths_Å": {"H72–N65": 1.01}, "bonded_neighbours_Å": {"N65": "H72 1.01, H73 1.01, C66 1.39", "H72": "N65 1.01"}, "bader_charges_e": {"N65": -1.15, "H72": 0.39}, "homo_lumo_gap_eV": {"r²SCAN+rVV10": 4.29}}, {"state": "the path's start", "is": "a minimum", "energy_eV": -3.48, "lengths_Å": {"H72–N65": 1.01, "H72–Ru55": 3.6, "N65–Ru51": 2.21}, "bonded_neighbours_Å": {"Ru51": "N65 2.21, 9 Ru at 2.58 to 2.74", "Ru55": "C67 2.15, 9 Ru at 2.58 to 2.78", "N65": "H73 1.01, H72 1.01, C66 1.41, Ru51 2.21", "H72": "N65 1.01"}, "bader_charges_e": {"Ru51": 0.1, "Ru55": 0.09, "N65": -1.14, "H72": 0.42, "sum over the atoms from the gas": -0.29}, "work_function_eV": 3.59, "dipole_e_Å": 0.87, "other_bonds_since_the_reactants": "Ru50–C71, Ru54–C69 and Ru55–C67 formed"}, {"state": "the saddle", "is": "a saddle", "energy_eV": -2.53, "lengths_Å": {"H72–N65": 1.45, "H72–Ru55": 3.29, "N65–Ru51": 2.24}, "imaginary_wavenumber_per_cm": 1335, "bonded_neighbours_Å": {"Ru51": "H72 1.85, N65 2.24, 9 Ru at 2.58 to 2.74", "Ru55": "C67 2.15, C68 2.51, 9 Ru at 2.57 to 2.79", "N65": "H73 1.02, C66 1.37, Ru51 2.24", "H72": "Ru51 1.85"}, "bader_charges_e": {"Ru51": 0.11, "Ru55": 0.1, "N65": -1.12, "H72": 0.1, "sum over the atoms from the gas": -0.5}, "work_function_eV": 4.12, "dipole_e_Å": 0.58, "other_bonds_since_the_reactants": "Ru50–C70, Ru50–C71, Ru54–C69, Ru55–C67 and Ru55–C68 formed"}, {"state": "the path's end", "is": "a minimum", "energy_eV": -3.2, "lengths_Å": {"H72–N65": 2.42, "H72–Ru55": 3.37, "N65–Ru51": 2.16}, "bonded_neighbours_Å": {"Ru51": "H72 1.98, N65 2.16, 9 Ru at 2.64 to 2.80", "Ru55": "C67 2.15, C68 2.48, 9 Ru at 2.60 to 2.78", "N65": "H73 1.02, C66 1.35, Ru51 2.16", "H72": "Ru52 1.81, Ru56 1.84, Ru51 1.98"}, "bader_charges_e": {"Ru51": 0.25, "Ru55": 0.1, "N65": -1.09, "H72": -0.24, "sum over the atoms from the gas": -0.85}, "work_function_eV": 4.28, "dipole_e_Å": 0.49, "other_bonds_since_the_reactants": "Ru50–C71, Ru51–H72, Ru52–H72, Ru54–C69, Ru55–C67, Ru55–C68 and Ru56–H72 formed"}]}, "structures": {"about": "Positions in Å of the reacting groups and the atoms that hold them, with the vacuum along +z. The slab is periodic in its plane, so two bonded atoms may be printed a cell apart. The minima and saddles are r²SCAN+rVV10's.", "the path's start": "Ru50 -0.04 3.09 12.33; Ru51 -1.39 5.47 12.34; Ru52 -2.70 7.82 12.30; Ru54 2.72 3.10 12.35; Ru55 1.35 5.49 12.33; Ru56 0.00 7.84 12.29; N65 -1.11 5.32 14.53; C66 0.12 4.61 14.44; C67 1.34 5.35 14.48; C68 2.58 4.60 14.42; C69 2.59 3.17 14.50; C70 1.34 2.47 14.42; C71 0.08 3.18 14.47; H72 -1.03 6.25 14.92; H73 -1.88 4.79 14.93; H74 1.34 6.35 14.90; H75 3.49 5.13 14.70; H76 3.46 2.66 14.89; H77 1.33 1.41 14.69; H78 -0.79 2.68 14.90", "the saddle": "Ru50 -0.03 3.08 12.35; Ru51 -1.38 5.46 12.34; Ru52 -2.69 7.82 12.33; Ru54 2.70 3.11 12.33; Ru55 1.37 5.50 12.31; Ru56 -0.02 7.84 12.31; N65 -1.17 5.53 14.57; C66 -0.04 4.77 14.46; C67 1.24 5.44 14.46; C68 2.44 4.66 14.42; C69 2.42 3.23 14.48; C70 1.14 2.58 14.46; C71 -0.09 3.32 14.50; H72 -1.36 6.69 13.72; H73 -2.01 5.01 14.80; H74 1.26 6.45 14.86; H75 3.37 5.17 14.69; H76 3.27 2.71 14.90; H77 1.11 1.53 14.74; H78 -0.98 2.84 14.89", "the path's end": "Ru50 -0.02 3.07 12.31; Ru51 -1.39 5.43 12.42; Ru52 -2.71 7.83 12.32; Ru54 2.71 3.10 12.33; Ru55 1.36 5.47 12.34; Ru56 0.01 7.85 12.31; N65 -1.29 5.08 14.55; C66 -0.08 4.47 14.47; C67 1.11 5.31 14.47; C68 2.40 4.70 14.45; C69 2.56 3.27 14.49; C70 1.39 2.46 14.44; C71 0.07 3.04 14.47; H72 -1.37 7.18 13.33; H73 -2.02 4.39 14.75; H74 1.00 6.31 14.88; H75 3.26 5.31 14.73; H76 3.48 2.85 14.89; H77 1.48 1.40 14.69; H78 -0.75 2.43 14.85"}, "run_times": ["search for the step's paths with the learned potential PET-MAD and D3(BJ) (78 atoms): 1,700 s on 16 vCPUs (AMD EPYC).", "first guesses at the step's saddles with the learned potential PET-MAD and D3(BJ) (78 atoms): 263 s on 16 vCPUs (AMD EPYC).", "searches for saddles and their ends with a learned potential, and not DFT, 3 runs (78 atoms): 41 to 54 s each on one shared H100.", "turning groups about their bonds, with no energies: 3 s on 4 vCPUs (AMD EPYC).", "relaxations with a learned potential, and not DFT, 2 runs (78 atoms): 17 to 29 s each on one shared H100.", "checks of the proposed structures with the learned potential PET-MAD and D3(BJ), 2 runs (78 atoms): 18 to 96 s each on 8 vCPUs (AMD EPYC).", "r²SCAN+rVV10 relaxation in our DFT code, with the learned potential PET-MAD choosing the steps, 9 runs (64 to 78 atoms): 63 to 300 s each on 16 vCPUs (AMD EPYC, Intel Xeon).", "r²SCAN+rVV10 single point in our DFT code, with a search for lower electronic states, 12 runs (64 to 78 atoms): 371 to 912 s each on 16 vCPUs (AMD EPYC).", "r²SCAN+rVV10 relaxation of a molecule in our DFT code, with the learned potential PET-MAD choosing the steps (14 atoms): 29 s on 8 vCPUs (AMD EPYC).", "r²SCAN+rVV10 single point of a molecule in our DFT code, with a search for lower electronic states (14 atoms): 40 s on 8 vCPUs (AMD EPYC).", "r²SCAN+rVV10 search for saddles and their ends in our DFT code, with the learned potential PET-MAD choosing the steps (78 atoms): 3,668 s on 16 vCPUs (AMD EPYC).", "search for the lowest product with the learned potential PET-MAD and D3(BJ) (78 atoms): 277 s on 16 vCPUs (Intel Xeon).", "rev-vdW-DF2 single point in our DFT code, with a search for lower electronic states, 2 runs (64 to 78 atoms): 184 to 418 s each on 16 vCPUs (AMD EPYC).", "RPBE single point in our DFT code, with a search for lower electronic states, 2 runs (64 to 78 atoms): 156 to 429 s each on 16 vCPUs (AMD EPYC).", "rev-vdW-DF2 single point of a molecule in our DFT code, with a search for lower electronic states (14 atoms): 44 s on 8 vCPUs (Intel Xeon).", "RPBE single point of a molecule in our DFT code, with a search for lower electronic states (14 atoms): 23 s on 8 vCPUs (Intel Xeon).", "rev-vdW-DF2 single points on 3 structures in our DFT code, with a search for lower electronic states (78 atoms): 1,059 s on 16 vCPUs (AMD EPYC).", "RPBE single points on 3 structures in our DFT code, with a search for lower electronic states (78 atoms): 1,035 s on 16 vCPUs (AMD EPYC).", "r²SCAN+rVV10 force constants by finite differences in our DFT code, 4 runs (64 to 78 atoms): 274 to 3,404 s each on 16 vCPUs (AMD EPYC).", "r²SCAN+rVV10 force constants by finite differences in our DFT code (14 atoms): 558 s on 8 vCPUs (Intel Xeon)."]}